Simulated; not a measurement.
{"formula": "Ca3CrN3", "space_group": "Cmcm", "property": "electronic permittivity and Born charges", "method": {"name": "HSE06 perturbation theory, with the ions held, on the structure from r²SCAN, in its magnetic order", "program": "dft", "known_error": "In our tests of HSE06 on 15 magnetic insulators, beside four in which it gave no value or didn't finish, the electronic permittivity was typically 6% from the measured one, and no crystal's mean error was much over 10%, except in two compounds of Eu, whose values were 20 and 51% too high."}, "notes": ["The indices and the reflectance, at normal incidence, hold well below the gap and above the vibrations, and the polarisability is by Clausius and Mossotti's relation. A single permittivity is a mean over directions, and the single index and the reflectance follow from the mean electronic permittivity. The principal indices are listed lowest first, and the birefringence is their spread.", "Tensors have x along a and y in the plane of a and b, and a Born tensor is that of the atom at its site's listed position, with a row for each direction of the field. An element's sites are numbered in the structure's order.", "The structure's stability wasn't tested in HSE06.", "The remaining notes are on the crystal's structure and ground state.", "r²SCAN can choose the wrong magnetic order, or give one to a crystal that really has none."], "caution": "Some of these results are doubtful; see the notes after them.", "values": {"electronic_permittivity": 6.52, "refractive_index": 2.55, "principal_refractive_indices": [2.397, 2.538, 2.716], "birefringence": 0.32, "reflectance_below_the_gap": 0.191, "electronic_polarisability_Å3_per_formula_unit": 16.7, "electronic_permittivity_tensor": [[6.44, 0, 0], [0, 5.74, 0], [0, 0, 7.38]], "born_charges_e": [{"site": "Ca1", "mean": 2.76, "tensor": [[3.08, 0, 0], [0, 2.57, 0], [0, 0, 2.63]]}, {"site": "Ca2", "mean": 2.3, "tensor": [[2.1, -0.8, 0], [-0.28, 2.22, 0], [0, 0, 2.59]]}, {"site": "Cr", "mean": 0.75, "tensor": [[4.73, 0, 0], [0, 1.54, 0], [0, 0, -4.03]]}, {"site": "N1", "mean": -2.84, "tensor": [[-3.12, 0, 0], [0, -4.08, 0], [0, 0, -1.33]]}, {"site": "N2", "mean": -2.64, "tensor": [[-4.45, 0.83, 0], [1.16, -2.23, 0], [0, 0, -1.23]]}]}, "structure": {"cell": {"a": 8.437, "b": 10.201, "c": 5.018}, "sites": [["Ca", "4c", 0, 0.1078, 0.25], ["Ca", "8g", 0.2157, 0.3828, 0.25], ["Cr", "4c", 0, 0.6951, 0.25], ["N", "4c", 0, 0.8751, 0.25], ["N", "8g", 0.1914, 0.628, 0.25]], "relaxed_in": "r²SCAN", "starting_structure": "a measured one from the Crystallography Open Database"}, "ground_state": {"method": "r²SCAN", "program": "dft", "energy_above_hull_meV_per_atom": 0, "magnetic_order": "antiferromagnetic"}, "notes_on_the_results": {"notes": ["Where the gap without exact exchange is narrow or closed, as it is here, HSE06's electronic permittivity can be far off.", "The remaining notes are on the crystal's structure and ground state.", "An estimate puts this formula's other structure higher. It rests on a stored DFT result in the DFT code's r²SCAN+rVV10, shifted by a fit to the scale of the DFT code's r²SCAN. Only the shift depends on a structure that a learned potential relaxed.", "Without a U, the gap in r²SCAN of a compound with moments on an open d shell can be several times too narrow."]}, "run_times": {"this_property": ["HSE06 single point (14 atoms, 48 k-points, spin-polarised): 49 s on 16 vCPUs (AMD EPYC).", "HSE06 DFPT permittivity and Born charges with their ground state (14 atoms, 48 k-points, 288-point k-mesh for the field's response in a reduced basis, 12-point k-mesh for the exact exchange in that response, spin-polarised): 47 min on 32 vCPUs (AMD EPYC).", "Together these used 25 vCPU-hours."]}}